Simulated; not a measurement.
{"formula": "FeCrTe4", "space_group": "P2/m", "property": "relaxed structure and formation energy", "method": {"name": "r²SCAN+rVV10", "program": "dft", "known_error": "On layered crystals in our tests, it missed measured formation enthalpies by 0.08 eV per atom and volumes by 1.9% on average. Its competing phases and elements may have used any of our builds. Put on one zero, their energies agreed within 0.13 meV per atom in nine of ten, but about one magnetic run in fifty ended in another state."}, "notes": ["A learned potential took the relaxation's first steps, and DFT finished it. No distortion of lower symmetry was looked for, except any that an order of spins or orbitals brings, so the crystal may be unstable against one.", "The values with spin–orbit coupling rest on a further run, with no atom moved and the spins started along c. All the others leave it out.", "The hull is built from a list of measured and predicted phases of these elements, in the same method. Most of those were relaxed by a learned potential and then loosely by DFT, which in a few left the potential's cell as it was.", "In our tests the cohesive energies of 22 transition metals missed by 0.4 eV per atom on average, and a compound carries its elements' errors in proportion.", "The states at the Fermi level are averaged over about 0.1 eV.", "A label such as Te1 counts that element's sites, in the structure's order.", "Our list of phases has no other structure of this formula, so none was compared.", "r²SCAN+rVV10 can give a metal moments that are too large, or that the real one lacks, and can choose the wrong order."], "values": {"formation_energy_eV_per_atom": -0.211, "energy_above_hull_meV_per_atom": 32, "cohesive_energy_eV_per_atom": 3.33, "band_gap_eV": 0.0, "states_at_fermi_level_per_eV_per_atom": 0.4, "unenhanced_sommerfeld_coefficient_mJ_per_K2_per_mol_of_atoms": 0.94, "density_g_per_cm3": 6.71, "volume_Å3_per_atom": 25.5, "magnetic_order": "antiferromagnetic", "kind_of_order_is_decided_in_this_method": true, "net_moment_μB_per_formula_unit": 0.0, "formation_energy_with_spin_orbit_eV_per_atom": -0.215, "band_gap_with_spin_orbit_eV": 0.0, "states_at_fermi_level_with_spin_orbit_per_eV_per_atom": 0.34, "dimensions_of_bonding": 2, "is_polar": false, "nearest_neighbours_Å": {"Fe–Te": 2.63, "Cr–Te": 2.68}, "neighbours": {"Fe": "6 Te (4 at 2.63 and 2 at 2.66 Å) [FeTe₆ octahedron, angles 83 to 97°]", "Cr": "6 Te (2 at 2.68 and 4 at 2.72 Å) [CrTe₆ octahedron, angles 87 to 93°]", "Te1": "1 Fe at 2.66 Å and 2 Cr at 2.72 Å", "Te2": "2 Fe at 2.63 Å and 1 Cr at 2.68 Å"}, "shortest_distances_of_other_pairs_Å": {"Fe–Cr": 3.85, "Fe–Fe": 3.94, "Cr–Cr": 3.94}, "lowest_mixture_of_other_formulas": [{"formula": "FeTe2", "space_group": "Pnnm", "share_of_atoms": 0.5, "formation_energy_eV_per_atom": -0.103, "structure_is_from": "the Materials Project"}, {"formula": "Cr5Te8", "space_group": "C2/m", "share_of_atoms": 0.433, "formation_energy_eV_per_atom": -0.442, "structure_is_from": "the Materials Project"}, {"formula": "Te", "share_of_atoms": 0.067}], "energy_above_that_mixture_meV_per_atom": 32}, "structure": {"cell": {"a": 5.866, "b": 3.939, "c": 6.622, "beta": 90.68}, "sites": [["Fe", "1a", 0, 0, 0], ["Cr", "1f", 0, 0.5, 0.5], ["Te", "2m", 0.2562, 0, 0.6706], ["Te", "2n", 0.239, 0.5, 0.158]], "relaxed_in": "r²SCAN+rVV10", "before_relaxation": {"source": "a calculated one from the Alexandria database", "space_group": "P2/m", "cell": {"a": 6.017, "b": 3.81, "c": 6.546, "beta": 90.14}, "sites": [["Fe", "1a", 0, 0, 0], ["Cr", "1f", 0, 0.5, 0.5], ["Te", "2m", 0.2544, 0, 0.6733], ["Te", "2n", 0.2426, 0.5, 0.1565]]}}, "notes_on_the_results": {"notes": ["Through its 6 Te, Fe shares edges with 2 Fe and 4 Cr. Through its 6 Te, Cr shares edges with 4 Fe and 2 Cr.", "The strongest bonds, judged by their lengths, form layers, and the shortest contact between those is Te–Te at 3.67 Å.", "The formation energy is relative to ferromagnetic bcc Fe, antiferromagnetic bcc Cr and trigonal Te."]}, "run_times": {"relaxation_and_ground_state": ["The learned potential PET-OMat, first guess at the structure, which DFT may not use (6 atoms): 9 s on 4 vCPUs (AMD EPYC).", "r²SCAN+rVV10 single point, 2 runs (6 atoms): 12 s (60 k-points, spin-polarised) and 12 s (294 k-points, light settings) on 4 vCPUs (AMD EPYC).", "r²SCAN+rVV10 single point, 19 runs (spin-polarised, light settings): from 8 s (6 atoms, 294 k-points) to 75 s (24 atoms, 120 k-points) on 16 vCPUs (AMD EPYC), summing to 6.2 min.", "r²SCAN+rVV10 relaxation, 5 runs (spin-polarised): from 20 s (6 atoms, 240 k-points, 6 steps) to 79 s (12 atoms, 120 k-points, 8 steps) on 16 vCPUs (AMD EPYC), summing to 3.5 min.", "r²SCAN+rVV10 single point with band energies (12 atoms, 270 k-points, bands at 211 k-points, spin-polarised): 45 s on 16 vCPUs (AMD EPYC).", "r²SCAN+rVV10 single point with density of states (12 atoms, 72 k-points, 576-point k-mesh for the density of states, spin-polarised): 29 s on 16 vCPUs (AMD EPYC).", "r²SCAN+rVV10+SOC single point with density of states (12 atoms, 72 k-points, 576-point k-mesh for the density of states): 1.9 min on 16 vCPUs (AMD EPYC).", "Together these used 3.5 vCPU-hours."]}}